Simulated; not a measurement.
{"formula": "Am2O2Se", "space_group": "P-3m1", "property": "electric field gradients and quadrupole couplings", "method": {"name": "r²SCAN", "program": "dft", "known_error": "In our tests on 74 crystals, none a known magnet or with a U, 83 quadrupole couplings lay typically 10% from the measured ones, but small ones can be far off, and in four salts with nearly degenerate d orbitals Fe's Mössbauer splittings were mostly 1.6 to 3 times too large."}, "notes": ["The gradients are for atoms at rest. Vzz is the tensor's principal value of largest size. A coupling is the size of eQVzz/h, for the isotope's tabulated quadrupole moment Q (Stone, IAEA, INDC(NDS)-0833, 2021).", "Spin–orbit coupling is left out, which can move the gradients at and beside Am. In our tests it moved some heavy elements' by next to nothing, and Bi's in Bi₂Se₃ by over half.", "The gradients are those of the magnetic state, whose order, uneven filling of the orbitals or slight distortion can give a site a gradient or an asymmetry that the structure's symmetry forbids. Where it makes a site's atoms differ, the largest is given. An NQR line leaves out the hyperfine field of that order, which would split it.", "The remaining notes are on the crystal's structure and ground state.", "Nearly all the compounds of Am from which the hull is built are copies of like elements' compounds, so a missing competing phase is likelier than usual.", "A partly filled 5f shell has several states in r²SCAN, and a calculation can end in one that is up to 0.1 eV per atom above the lowest, with another gap and another ranking of the magnetic orders. In our tests against measurement, r²SCAN bound trivalent americium too weakly, by about 0.8 eV for each Am atom, and tetravalent by 0.4. So it can make americium divalent where it really isn't.", "The ground state's moments on americium are the spins alone, without the orbital moments that spin–orbit coupling brings. In trivalent americium, the usual kind, the orbital moment cancels the spin, so americium may really have no moment.", "r²SCAN can give a metal moments that are too large, or that the real one lacks, and can choose the wrong order."], "caution": "Some of these results are doubtful; see the notes after them.", "values": {"sites": {"Am": {"Vzz_1e21_V_per_m2": null}, "O": {"Vzz_1e21_V_per_m2": -0.69, "asymmetry": 0.0, "Vzz_axis": "along c (towards a neighbouring Am)", "isotope": "17O", "quadrupole_coupling_size_MHz": 0.428, "highest_NQR_line_MHz": 0.128}, "Se": {"Vzz_1e21_V_per_m2": 8.59, "asymmetry": 0.0}}}, "structure": {"cell": {"a": 3.947, "c": 6.961}, "sites": [["Am", "2d", "1/3", "2/3", 0.2878], ["O", "2d", "1/3", "2/3", 0.623], ["Se", "1a", 0, 0, 0]], "relaxed_in": "r²SCAN", "starting_structure": "a guess, made by putting other elements into another crystal's structure, with its cell estimated from like compounds, by learned potentials and a fit to DFT's volumes"}, "ground_state": {"method": "r²SCAN", "program": "dft", "energy_above_hull_meV_per_atom": 0, "magnetic_order": "ferromagnetic"}, "notes_on_the_results": {"notes": ["In 10²¹ V/m², Vzz comes out as +6.63 (asymmetry 0.00) at Am. That isn't given as a value, since the f shell may be partly filled, and this calculation can't be relied on for which of its orbitals are filled.", "By Löwdin's projections, O's p orbital along the axis of Vzz holds 1.62 electrons, and the two across it 1.61 each on average. These counts move charge from anions to cations, so they compare only between sites with like neighbours, and to about 0.03 electron. In our tests an imbalance of under 0.2 electron followed the gradient poorly.", "At Se, a coarser mesh of k-points may change the gradient by up to a quarter, or by 0.04 × 10²¹ V/m² where it is small.", "The remaining notes are on the crystal's structure and ground state.", "One compound that might be among its lowest competing phases, Am₁₀OSe₁₄ (structure by analogy, space group I4_1/acd, with 100 atoms in its primitive cell), went uncalculated, so the energy above the hull may be too low.", "r²SCAN puts the filled 5f levels of americium too high and the empty ones too low, which can close a gap, and then makes its magnetic order unreliable. Such salts are usually insulators, so the real crystal may well have a gap.", "Spin–orbit coupling takes the ground state's density of states at the Fermi level from 0.56 to 1.09 per eV per atom. So large a change may come from a sharp peak, and is then unreliable."]}, "run_times": {"this_property": ["r²SCAN single point with electric field gradients, 2 runs (5 atoms, spin-polarised): 23 s (2,304 k-points) and 2.0 min (4,356 k-points) on 16 vCPUs.", "r²SCAN single point (5 atoms, 1,352 k-points, spin-polarised): 94 s on 4 vCPUs (Intel Xeon).", "Together these used 45 vCPU-minutes."]}}